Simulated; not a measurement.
{"subject": "Diffusion of one H adatom on monolayer 1T-ZrS₂", "series": ["Adatoms on monolayer 1T-ZrS₂, in which the adatom changes", "H adatoms on free-standing monolayers, in which the monolayer changes"], "substrate": "The cell has Zr₁₆S₃₂ and one adatom, in 14.71 × 14.71 Å at 60°, and is 18.4 Å high. The sheet is free-standing, with no atom held, and its unstrained r²SCAN+rVV10 lattice constant is 3.678 Å. The clean slab was relaxed in each semilocal method, also from one random shake, which found nothing lower by over 0.02 eV.", "method": {"r²SCAN+rVV10": "Plane-wave PAW in the DFT code, with a cutoff of 510 eV (the middle of a smooth one), 2 × 2 k-points centred on Γ, Gaussian smearing of 0.01 eV extrapolated to zero, and a dipole correction. Spin is collinear, with a free moment. Each site and saddle is converged to 0.03 eV/Å on DFT's own forces, and each saddle's DFT curvature along its path is negative or nearly zero, unless a doubt says otherwise. Forces had an SCF tolerance of 1e-6 eV an atom, which is looser than the default. Each energy had the default, and the program's search for lower electronic states.", "rev-vdW-DF2": "Converged in the same way at its own lattice constant (-0.4%), with a cutoff of 510 eV. Its points began at r²SCAN+rVV10's, and it had no search of its own for other sites or paths.", "PBEsol": "Converged in the same way at its own lattice constant (-1.2%), with a cutoff of 510 eV. Its points began at r²SCAN+rVV10's, and it had no search of its own for other sites or paths.", "HSE06+D3(BJ)": "Single points on r²SCAN+rVV10's structures, at 510 eV, with the search for lower electronic states. D3 has its published weights, under which its coefficients can jump along a path, so the barriers are HSE06's without it. Only each route's highest saddle was repeated.", "search": "The learned potential PET-MAD-S v1.6.0, corrected to this case's 13 r²SCAN+rVV10 points, proposed the structures. From 8 unlike places it found 2 sites and traced 1 path between sites. Exchange with the surface's atoms isn't covered. Every energy here is DFT's, but which sites a saddle joins, and the stability of each point in other directions, rest on that corrected potential.", "left_out": "The energies have no zero-point or thermal part, and no spin–orbit coupling. The cell is neutral, and the surface has no defects but those named."}, "known_errors": ["Against 87 measured barriers on flat faces, mostly of metals, r²SCAN+rVV10's median error is 26% (0.08 eV), more often too high than too low, which misses our mark of 20%. Between cases that share an adatom or a substrate and differ by over 0.1 eV, it has the right order in 169 of 186 pairs, with a mean error of 47% of the mean difference. The measurements have errors too, and those of different laboratories sometimes differ severalfold. Only 9 of them aren't on metals (Ge(001), Si(001), TiO2(110), graphene), and there the median error is 31% (0.09 eV), or 26% in PBEsol.", "Against 26 measured adsorption energies of metal atoms, nearly all on metals, r²SCAN+rVV10's median error is 26% (0.53 eV; always guessing the measured median gives 15%), and it binds too strongly in 21. That misses our mark of 10%.", "A harder search from other starts, begun on another potential, was made for 10 random cases of this sort. It changed 1 of 8 barriers by over 0.03 eV (+0.03 eV), and 1 more had a value in only one of the searches. Rearranged structures are only met by chance, and it met one over 0.1 eV below the usual search's lowest in none of those cases. In one its lowest site was 0.4 eV (15%) higher.", "In 5 random cases on sheets, a wider cell changed barriers by a mean of 0.01 eV (2% of their mean size) and at most 0.02 eV, and adsorption energies by a mean of 0.03 eV (1% of their mean size) and at most 0.08 eV. In 1 case the larger cell gave no barrier."], "meanings": "An adsorption energy is from the clean slab and the free atom, and is negative where the atom binds. A barrier for hopping is the highest saddle on the lowest route that was found from the adatom's lowest site to a copy of it, less that site's energy. A structure counts as rearranged, and not as a site, if an atom of the slab has left its place, or if the adatom lies over 2 Å below where it would touch the slab from above (by covalent radii).", "doubts": ["Some of these results are doubtful; see the notes after them."], "energies_eV": {"barrier for hopping, in the easiest direction": {"r²SCAN+rVV10": 0.623, "rev-vdW-DF2": 0.565, "PBEsol": 0.418, "HSE06": 0.695}, "adsorption energy": {"r²SCAN+rVV10": -1.546, "rev-vdW-DF2": -1.761, "PBEsol": -1.824, "HSE06+D3(BJ)": -1.386}}, "agreement_between_methods": ["The barrier for hopping spans 0.277 eV among these 4 methods, or 48% of their mean size.", "The adsorption energy spans 0.438 eV among these 4 methods, or 27% of their mean size.", "They agree on the sign of each energy that more than one of them gives."], "rates_per_second": {"about": "At 25, 100, 250 and 400 °C, for crossing one copy of that saddle from the site that its barrier counts from, by transition-state theory with no tunnelling or recrossing. Every method takes r²SCAN+rVV10's prefactors, which treat the adatom alone, on a held slab, as a quantum harmonic oscillator. The prefactors haven't been checked against measurements, and an error of 0.1 eV in a barrier changes a rate 49-fold at 25 °C and 5.6-fold at 400 °C.", "hopping, in the easiest direction": {"prefactor": "3.6e14, 1.7e14, 7.3e13, 4.7e13 (from vibrations of 12.3, 12.3 and 78.8 THz at the site, and 21.5 and 28.3 THz across the saddle)", "r²SCAN+rVV10": "1.1e4, 6.5e5, 7.2e7, 1.0e9", "rev-vdW-DF2": "1.0e5, 3.9e6, 2.6e8, 2.8e9", "PBEsol": "3.1e7, 3.8e8, 6.8e9, 3.5e10", "HSE06": "6.4e2, 6.9e4, 1.5e7, 2.9e8", "fastest_over_slowest": "4.8e4, 5.5e3, 4.7e2, 1.2e2"}}, "routes_in_r²SCAN+rVV10": {"barrier for hopping, in the easiest direction": "Routes of this height span the whole plane. On the corrected potential one of them has 1 move, of 3.7 Å, and advances by (1.8, 3.2) Å."}, "sites_and_saddles_in_r²SCAN+rVV10": {"lowest site": {"place": "the site above S", "nearest_neighbours_A": "1 S at 1.34", "height_over_the_clean_slab's_outermost_atom_A": 1.27, "most_displaced_atom_of_the_slab": "Zr, by 0.18 Å", "adatom's_Bader_charge_e": 0.07, "adatom's_Hirshfeld_moment_muB": 0.0, "cell's_moment_muB": 0.5, "atoms_around_the_adatom_A": "H 0.00 0.00 0.00; S 0.00 0.00 -1.34; Zr -1.96 -1.13 -2.82; Zr 1.96 -1.13 -2.82; Zr 0.00 2.27 -2.82; S -1.84 -3.16 -1.28; S 1.84 -3.16 -1.28; S -3.65 -0.01 -1.28; S 3.66 -0.01 -1.28; S -1.82 3.17 -1.28; S 1.82 3.17 -1.28"}, "saddle of the hop": {"energy_over_the_lowest_site_eV": 0.623, "place": "1.0 Å from the site above Zr", "nearest_neighbours_A": "2 S at 1.68, 1 Zr at 2.27", "height_over_the_clean_slab's_outermost_atom_A": 0.19, "most_displaced_atom_of_the_slab": "Zr, by 0.35 Å", "adatom's_Bader_charge_e": 0.21, "adatom's_Hirshfeld_moment_muB": 0.0, "cell's_moment_muB": 0.49, "adatom's_rough_share_of_the_motion_along_the_path": 0.73, "atoms_around_the_adatom_A": "H 0.00 0.00 0.00; S -0.80 -1.46 -0.20; S 0.86 1.42 -0.20; Zr -0.97 0.56 -1.97; S -2.68 1.55 -0.32; S 2.76 -1.59 -0.22; Zr 0.98 -2.68 -1.71; Zr 2.82 0.49 -1.71; S 0.97 -0.56 -3.19; Zr -2.78 -2.67 -1.60; Zr 0.92 3.74 -1.60"}}, "clean_surface": {"band_edges_on_a_Γ_centred_3x3_mesh_from_the_vacuum_eV": {"r²SCAN+rVV10": [-6.8, -5.26], "HSE06+D3(BJ)": [-7.11, -5.08]}, "the_same_at_the_k_points_of_the_adatom's_runs,_which_can_miss_the_edges": {"r²SCAN+rVV10": [-6.8, -5.27], "HSE06+D3(BJ)": [-7.11, -5.08]}}, "free_atom": {"moment_muB": {"r²SCAN+rVV10": 1.0, "rev-vdW-DF2": 1.0, "PBEsol": 1.0, "HSE06+D3(BJ)": 1.0}}, "notes_on_the_results": {"doubts": ["In r²SCAN+rVV10 the lowest site and saddle of the hop have partly filled or nearly touching levels, so the energy and moment there may depend on the cell and the k-mesh, and no polaron was sought.", "For the lowest site and saddle of the hop, the program warned in HSE06+D3(BJ) of excitonic instability.", "For the lowest site and saddle of the hop, the program warned in HSE06+D3(BJ) that the state's uneven filling of the k-points may be an artefact of exact exchange.", "In HSE06+D3(BJ) the lowest site and saddle of the hop have partly filled or nearly touching levels, so the energy and moment there may depend on the cell and the k-mesh, and no polaron was sought."]}, "run_times": ["r²SCAN+rVV10 scan of a sheet's lattice constant in the DFT code (3 atoms): 15 s on 8 vCPUs (AMD EPYC).", "r²SCAN+rVV10 relaxation of a clean slab (48 atoms): 91 s on 16 vCPUs (AMD EPYC).", "search for sites and paths on the learned potential PET-MAD-S v1.6.0 (49 atoms): 57 s on 8 vCPUs (AMD EPYC).", "r²SCAN+rVV10 single points that steer the search in the DFT code, 5 runs (49 atoms): 10 to 31 s each on one H100.", "search for sites and paths on the learned potential PET-MAD-S v1.6.0, corrected to the DFT points so far, 3 runs (49 atoms): 66 to 143 s each on 8 vCPUs (AMD EPYC, Intel Xeon).", "r²SCAN+rVV10 points that settle a minimum, and its search for lower states, in the DFT code (49 atoms): 31 s on one H100.", "r²SCAN+rVV10 points that settle a saddle, and its search for lower states, in the DFT code (49 atoms): 31 s on one H100.", "r²SCAN+rVV10 single point of a clean slab, with the search for lower states, in the DFT code (48 atoms): 120 s on 16 vCPUs (AMD EPYC).", "r²SCAN+rVV10 states of a free atom in the DFT code (1 atoms): 43 s on 8 vCPUs (AMD EPYC).", "r²SCAN+rVV10 single point of a clean slab, for its band edges, in the DFT code (48 atoms): 8 s on one H200.", "r²SCAN+rVV10 single points for the adatom's vibrations in the DFT code, 2 runs (49 atoms): 22 to 23 s each on one H100.", "rev-vdW-DF2 scan of a sheet's lattice constant in the DFT code (3 atoms): 20 s on 8 vCPUs (AMD EPYC).", "rev-vdW-DF2 relaxation of a clean slab, 2 runs (48 atoms): 13 to 60 s each on 16 vCPUs (AMD EPYC).", "rev-vdW-DF2 single point of a clean slab, with the search for lower states, in the DFT code (48 atoms): 13 s on one H100.", "rev-vdW-DF2 states of a free atom in the DFT code (1 atoms): 23 s on 8 vCPUs (AMD EPYC).", "rev-vdW-DF2 points that settle a minimum, and its search for lower states, in the DFT code (49 atoms): 37 s on one H100.", "rev-vdW-DF2 points that settle a saddle, and its search for lower states, in the DFT code (49 atoms): 28 s on one H100.", "PBEsol scan of a sheet's lattice constant in the DFT code (3 atoms): 11 s on 8 vCPUs (AMD EPYC).", "PBEsol relaxation of a clean slab, 2 runs (48 atoms): 12 to 39 s each on 16 vCPUs (AMD EPYC).", "PBEsol single point of a clean slab, with the search for lower states, in the DFT code (48 atoms): 10 s on one H100.", "PBEsol states of a free atom in the DFT code (1 atoms): 8 s on 8 vCPUs (AMD EPYC).", "PBEsol points that settle a minimum, and its search for lower states, in the DFT code (49 atoms): 26 s on one H100.", "PBEsol points that settle a saddle, and its search for lower states, in the DFT code (49 atoms): 26 s on one H100.", "HSE06+D3(BJ) single point of a clean slab, with the search for lower states, in the DFT code (48 atoms): 34 s on one H100.", "HSE06+D3(BJ) states of a free atom in the DFT code (1 atoms): 17 s on 8 vCPUs (AMD EPYC).", "HSE06+D3(BJ) single point of a clean slab, for its band edges, in the DFT code (48 atoms): 14 s on one H200.", "HSE06+D3(BJ) single points, with the search for lower states, in the DFT code (49 atoms): 72 s on one H100."]}